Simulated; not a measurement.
{"formula": "Li6CoCl8", "space_group": "Fm-3m", "property": "phonon spectrum", "method": {"name": "harmonic phonons by finite displacements in r²SCAN+U", "program": "The DFT code for the forces and phonopy 4.13 for the interpolation, with our own scripts for the force constants and sums", "known_error": "In our tests of r²SCAN on magnetic insulators, mostly with a U, the highest optical frequency at Γ, without any longitudinal shift, was typically 1% from the measured one and at worst 35% (17 crystals), and the entropy, which lacks the spins' part, up to 22% too low (4)."}, "notes": ["The force constants are from frozen waves at 6 distinct wavevectors, on a superlattice that is at least 14 Å across.", "Its magnetic state has less symmetry than its space group, as has any distortion that comes with it, which can split modes, and where it makes two kinds of one named point, the softer is listed.", "The LO–TO splitting is from Born charges and ε∞ found by perturbation theory with PBEsol+U, on the crystal as relaxed in PBEsol+U, with a U of 3.32 eV on Co, so the longitudinal modes and the highest frequency are less sure than the rest.", "The sums over the modes are given whether or not the crystal survives to each temperature, and leave out anharmonicity, thermal expansion and the spins' part.", "An instability between the calculated wavevectors could be missed, as could a weak one to a uniform strain.", "The Debye temperature is that of a Debye spectrum with the same mean frequency, and can lie far from the usual one, which rests on the sound waves.", "The dispersion's lines are in the reciprocal axes of the conventional cell, and run from Γ up to the wave that doubles the primitive cell. A point with * is interpolated, which is least sure for the lowest branches, and can make a real mode imaginary. At ζ = 0 the longitudinal modes have their shift for that direction. The moments make some equivalent directions unlike. Each line is only one of those, and its indices don't say which.", "The remaining notes are on the crystal's structure and ground state.", "In our tests on five chlorides and bromides, the gap in r²SCAN with a U was up to 1.5 eV too narrow.", "r²SCAN+U can choose the wrong magnetic order, or give one to a crystal that really has none."], "caution": "Some of these results are doubtful; see the notes after them.", "values": {"has_imaginary_modes": false, "highest_frequency_cm-1": 403, "optical_frequencies_at_gamma_cm-1": [111, 115, 115, 115, 117, 117, 118, 118, 118, 129, 129, 133, 154, 154, 173, 184, 184, 185, 188, 188, 194, 197, 197, 204, 204, 212, 212, 212, 216, 216, 217, 220, 220, 221, 227, 227, 227, 244, 352, 353, 353, 403], "frequencies_at_zone_boundary_cm-1": {"L": [60, 60, 92, 92, 99, 113, 114, 118, 138, 139, 141, 149, 151, 157, 159, 160, 163, 165, 176, 177, 178, 183, 193, 193, 193, 198, 199, 201, 208, 213, 213, 214, 217, 219, 220, 222, 236, 267, 267, 288, 291, 299, 303, 364, 379], "X": [76, 77, 90, 90, 98, 115, 120, 123, 144, 144, 146, 146, 149, 152, 154, 160, 163, 179, 179, 179, 183, 185, 188, 189, 191, 194, 200, 209, 211, 212, 213, 213, 214, 216, 227, 229, 229, 232, 254, 294, 296, 298, 309, 346, 353]}, "dispersion_cm-1": {"(ζ, 0, 0)": {"ζ = 0": [0, 0, 0, 111, 115, 115, 115, 117, 117, 118, 118, 118, 129, 129, 133, 154, 154, 174, 184, 184, 185, 188, 189, 195, 197, 203, 204, 212, 212, 212, 216, 216, 217, 219, 220, 221, 226, 227, 227, 244, 344, 352, 353, 367, 403], "ζ = 1/2*": [48, 48, 70, 103, 104, 115, 118, 119, 126, 130, 132, 133, 141, 142, 144, 155, 157, 175, 182, 186, 188, 192, 194, 200, 200, 200, 201, 204, 206, 208, 213, 218, 218, 219, 221, 225, 226, 236, 238, 248, 327, 328, 336, 363, 377], "ζ = 1": [76, 77, 90, 90, 98, 115, 120, 123, 144, 144, 146, 146, 149, 152, 154, 160, 163, 179, 179, 179, 183, 185, 188, 189, 191, 194, 200, 209, 211, 212, 213, 213, 214, 216, 227, 229, 229, 232, 254, 294, 296, 298, 309, 346, 353]}, "(ζ, ζ, 0)": {"ζ = 0": [0, 0, 0, 111, 115, 115, 115, 117, 117, 118, 118, 118, 129, 129, 133, 154, 154, 173, 184, 184, 185, 188, 189, 194, 197, 203, 204, 212, 212, 212, 216, 216, 217, 218, 220, 221, 226, 227, 227, 244, 344, 352, 353, 368, 403], "ζ = 1/2*": [57, 68, 87, 101, 102, 103, 126, 128, 130, 131, 132, 145, 148, 148, 151, 157, 170, 174, 176, 179, 185, 188, 190, 190, 197, 201, 202, 204, 208, 208, 210, 215, 216, 219, 222, 224, 236, 246, 253, 277, 297, 303, 339, 358, 366], "ζ = 1": [76, 77, 90, 90, 98, 115, 120, 123, 144, 144, 146, 146, 149, 152, 154, 160, 163, 179, 179, 179, 183, 185, 188, 189, 191, 194, 200, 209, 211, 212, 213, 213, 214, 216, 227, 229, 229, 232, 254, 294, 296, 298, 309, 346, 353]}, "(ζ, ζ, ζ)": {"ζ = 0": [0, 0, 0, 111, 115, 115, 115, 117, 117, 118, 118, 118, 129, 129, 133, 154, 154, 173, 184, 184, 185, 188, 189, 194, 197, 203, 204, 212, 212, 212, 216, 216, 217, 218, 220, 221, 226, 227, 227, 244, 344, 352, 353, 368, 403], "ζ = 1/4*": [38, 39, 67, 102, 104, 114, 115, 118, 125, 129, 130, 134, 135, 142, 144, 156, 156, 175, 181, 182, 186, 191, 194, 198, 198, 199, 202, 202, 208, 210, 214, 216, 217, 221, 223, 224, 230, 232, 240, 244, 331, 332, 343, 367, 386], "ζ = 1/2": [60, 60, 92, 92, 99, 113, 114, 118, 138, 139, 141, 149, 151, 157, 159, 160, 163, 165, 176, 177, 178, 183, 193, 193, 193, 198, 199, 201, 208, 213, 213, 214, 217, 219, 220, 222, 236, 267, 267, 288, 291, 299, 303, 364, 379]}}, "density_of_states": {"bin_width_cm-1": 25, "percent_of_modes": [0, 1, 3, 5, 8, 13, 10, 17, 22, 6, 3, 3, 3, 3, 3, 1, 0]}, "mean_frequency_cm-1": 190, "mean_frequency_by_element_cm-1": {"Li": 237, "Co": 158, "Cl": 159}, "debye_temperature_of_the_mean_frequency_K": 365, "widest_gap_cm-1": 0, "zero_point_energy_meV_per_atom": 35.4, "vibrational_free_energy_meV_per_atom": {"50 K": 35, "100 K": 32, "200 K": 17, "298 K": -9, "600 K": -132, "1000 K": -354}, "vibrational_entropy_J_per_K_mol_atoms": {"50 K": 2.0, "100 K": 8.6, "200 K": 21.1, "298 K": 29.9, "600 K": 46.7, "1000 K": 59.3}, "isochoric_heat_capacity_J_per_K_mol_atoms": {"50 K": 5.1, "100 K": 14.1, "200 K": 21.1, "298 K": 23.1, "600 K": 24.5, "1000 K": 24.8}, "isochoric_specific_heat_at_298_K_J_per_g_K": 0.902, "mean_on_site_force_constant_N_per_m": {"Li": 25, "Co": 107, "Cl": 59}, "rms_displacement_along_one_axis_at_298_K_Å": {"Li": 0.165, "Co": 0.11, "Cl": 0.117}, "rms_displacement_along_one_axis_at_0_K_Å": {"Li": 0.106, "Co": 0.049, "Cl": 0.059}}, "structure": {"cell": {"a": 10.231}, "sites": [["Li", "24d", 0, 0.25, 0.25], ["Co", "4a", 0, 0, 0], ["Cl", "8c", 0.25, 0.25, 0.25], ["Cl", "24e", 0.2402, 0, 0]], "relaxed_in": "r²SCAN+U (U = 2.3 eV on Co)", "starting_structure": "a measured one from the Crystallography Open Database"}, "ground_state": {"method": "r²SCAN+U", "program": "dft", "energy_above_hull_meV_per_atom": 0, "magnetic_order": "antiferromagnetic"}, "notes_on_the_results": {"notes": ["The optical frequencies at Γ are without the shift of the longitudinal modes, which takes none above the highest.", "The zone's boundary is listed only where a wave doubles the cell. The softest mode there has 67% of its kinetic energy on Cl and 29% on Co, and moves the atoms mostly across the wavevector. Co moves furthest.", "The spectrum has no gap wider than 6 cm⁻¹.", "The forces are those of its calculated antiferromagnetic order at 0 K.", "Its d or f orbitals are ordered, and how its modes split depends on which of their states the search found.", "The remaining notes are on the crystal's structure and ground state.", "The spins lie 7.2 Å or more apart and hardly couple, so they would be paramagnetic at all but the lowest temperatures."]}, "run_times": {"this_property": ["r²SCAN+U single point, 128 runs (spin-polarised): from 16 s (30 atoms, 32 k-points) to 55 s (60 atoms, 16 k-points) on 16 vCPUs (AMD EPYC), summing to 73 min.", "PBEsol+U single point, 2 runs (30 atoms, 24 k-points, spin-polarised): 19 to 20 s each on 4 vCPUs (AMD EPYC).", "PBEsol+U search for the lowest filling of the orbitals (30 atoms, 4 k-points, spin-polarised, light settings): 78 s on 4 vCPUs (AMD EPYC).", "PBEsol+U relaxation, 2 runs (30 atoms, spin-polarised): 17 s (24 k-points, 6 steps) and 22 s (72 k-points, 2 steps) on 16 vCPUs (AMD EPYC).", "PBEsol+U single point with band energies, 2 runs (30 atoms, 72 k-points, spin-polarised): 15 s (bands at 5 k-points) and 29 s (bands at 53 k-points) on 16 vCPUs (AMD EPYC).", "PBEsol+U DFPT permittivity and Born charges with their ground state (30 atoms, 36 k-points, further k-points of its own for the field's response, spin-polarised): 2.3 min on 16 vCPUs (AMD EPYC).", "phonopy, phonon spectrum and thermal properties from given force constants (15 atoms): 4 s on 4 vCPUs (AMD EPYC).", "phonopy, phonon density of states from given force constants (15 atoms): 2 s on 4 vCPUs (AMD EPYC).", "phonopy, phonon dispersion from given force constants (15 atoms): 2 s on 4 vCPUs (AMD EPYC).", "Together these used 20 vCPU-hours."]}}